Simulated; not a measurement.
{"formula": "La8PtAg2", "space_group": "C2/m", "property": "Bader charges", "method": {"name": "r²SCAN, with Bader's analysis of the density", "program": "our DFT code", "known_error": "In our tests on over 100 crystals, our DFT code's and VASP's mean charges of an element differed by 0.01 e in the median, and by about 0.3 e at most, in perchlorates, where our DFT code's match a calculation with all the electrons."}, "notes": ["Sites are numbered by element in the order of the structure's list, and are given only where an element's atoms differ by 0.05 e or more.", "A Bader charge is not an oxidation state: in a salt it's usually smaller, and in an alloy it also counts how the atoms share the space.", "Our own script averages the atoms' charges, and gives any maximum of the density on a bond between two like atoms of a non-metal or metalloid to those atoms.", "Electrons between the atoms, as in an electride, count as an atom's unless the density has a maximum there.", "The values leave out spin–orbit coupling."], "structure": {"cell": {"a": 19.214, "b": 5.406, "c": 7.053, "beta": 110.3}, "sites": [["La", "4i", 0.0898, 0, 0.4555], ["La", "4i", 0.1672, 0, 0.0151], ["La", "4i", 0.2956, 0, 0.6658], ["La", "4i", 0.4792, 0, 0.1997], ["Pt", "2a", 0, 0, 0], ["Ag", "4i", 0.3317, 0, 0.2677]], "relaxed_in": "r²SCAN", "starting_structure": "a calculated one from the Alexandria database"}, "values": {"mean_charges_e": {"La": 0.74, "Pt": -2.36, "Ag": -1.77}, "charges_of_unlike_sites_e": {"La1": 0.6, "La2": 0.95, "La3": 0.57, "La4": 0.84}, "mean_basin_volumes_Å3": {"La": 29.7, "Pt": 36.7, "Ag": 34.5}}, "ground_state": {"method": "r²SCAN", "program": "our DFT code", "energy_above_hull_meV_per_atom": 35, "magnetic_order": "none"}, "run_times": {"this_property": ["Our DFT code, r²SCAN single point with Bader charges (11 atoms, 288 k-points): 23 s on 16 vCPUs (Intel Xeon)."]}}